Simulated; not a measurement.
{"formula": "Cu2ZrIn", "space_group": "Fm-3m", "property": "relaxed structure and formation energy", "method": {"name": "r²SCAN", "program": "dft", "known_error": "On alloys and other crystals with few anions or none in our tests, it missed measured formation enthalpies by 0.05 eV per atom and volumes by 1.5% on average."}, "notes": ["A learned potential took the relaxation's first steps, and DFT finished it. No distortion of lower symmetry was looked for, except any that an order of spins or orbitals brings, so the crystal may be unstable against one.", "The hull is built from a list of measured and predicted phases of these elements, in the same method. Most of those were relaxed by a learned potential and then loosely by DFT, which in a few left the potential's cell as it was.", "In our tests the cohesive energies of 22 transition metals missed by 0.4 eV per atom on average, and a compound carries its elements' errors in proportion.", "The states at the Fermi level are averaged over about 0.1 eV.", "The formation energy is relative to fcc Cu, ω-Zr (lower in r²SCAN than its usual form) and tetragonal In.", "Our list of phases has no other structure of this formula, so none was compared."], "structure": {"cell": {"a": 6.386}, "sites": [["Cu", "8c", 0.25, 0.25, 0.25], ["Zr", "4a", 0, 0, 0], ["In", "4b", 0.5, 0.5, 0.5]], "relaxed_in": "r²SCAN", "before_relaxation": {"source": "a measured one from the Crystallography Open Database", "space_group": "Fm-3m", "cell": {"a": 6.37}, "sites": [["Cu", "8c", 0.25, 0.25, 0.25], ["Zr", "4a", 0, 0, 0], ["In", "4b", 0.5, 0.5, 0.5]]}}, "values": {"formation_energy_eV_per_atom": -0.281, "energy_above_hull_meV_per_atom": 0, "cohesive_energy_eV_per_atom": 4.25, "band_gap_eV": 0.0, "states_at_fermi_level_per_eV_per_atom": 0.32, "unenhanced_sommerfeld_coefficient_mJ_per_K2_per_mol_of_atoms": 0.75, "density_g_per_cm3": 8.49, "volume_Å3_per_atom": 16.28, "magnetic_order": "none", "dimensions_of_bonding": 3, "is_polar": false, "nearest_neighbours_Å": {"Cu–In": 2.77, "Cu–Zr": 2.77}, "neighbours": {"Cu": "4 In at 2.77 Å, 4 Zr at 2.77 Å and 6 Cu at 3.19 Å", "Zr": "8 Cu at 2.77 Å and 6 In at 3.19 Å", "In": "8 Cu at 2.77 Å and 6 Zr at 3.19 Å"}, "lowest_mixture_of_other_formulas": [{"formula": "Zr14Cu51", "space_group": "P-6", "share_of_atoms": 0.503, "formation_energy_eV_per_atom": -0.176, "structure_is_from": "the Materials Project"}, {"formula": "Zr2CuIn5", "space_group": "P4_2/mnm", "share_of_atoms": 0.289, "formation_energy_eV_per_atom": -0.335, "structure_is_by_analogy": true}, {"formula": "ZrCuIn", "space_group": "F-43m", "share_of_atoms": 0.209, "formation_energy_eV_per_atom": -0.331, "structure_is_by_analogy": true}], "energy_above_that_mixture_meV_per_atom": -27}, "measured": ["Measured at an unlisted temperature: a = 6.370 Å (Monatshefte für Chemie 98, 408, 1967; COD 1524551). The relaxed volume is 0.8% larger.", "Measured: volume 16.15 Å³/atom (diffraction)."], "notes_on_the_results": {"notes": ["The relaxed crystal is itself among the listed phases, one from the Materials Project, and the Materials Project or the COD lists a sample in its space group.", "No lower state came from starting with parallel spins."]}, "run_times": {"relaxation_and_ground_state": ["r²SCAN single point, 4 runs (4 atoms): from 2 s (8×8×8 k-mesh, light settings) to 5 s (8×8×8 k-mesh, spin-polarised, light settings) on 4 vCPUs, summing to 17 s.", "r²SCAN relaxation, 2 runs (4 atoms, 4 steps): 5 s (8×8×8 k-mesh) and 16 s (15×15×15 k-mesh) on 4 vCPUs (AMD EPYC).", "r²SCAN single point with band energies (4 atoms, 9×9×9 k-mesh, bands at 132 k-points): 7 s on 4 vCPUs (AMD EPYC).", "Together these used 3.0 vCPU-minutes."]}}